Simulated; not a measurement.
{"series": "Core levels after adsorption of SiH3(NSi2H6) on monoclinic ZrO₂(-111)", "what_changes": "how the surface is ended", "about": "These values are gathered from the members' own records, and the series may have further members that aren't given here. A pair of members is compared in the methods that have both. The methods disagree on it if two put it in opposite orders, each by more than any stated margin, and it's otherwise too close to tell if one is within that margin. Signs are counted likewise. A percentage is null where the mean size is within the margin. Agreement between methods doesn't show that they're right.", "quantities": [{"quantity": "Si 2p3/2 binding energy from the clean face's vacuum level, in eV", "methods_and_checks": ["Plane-wave PAW DFT in VASP 6.6.1, as the difference of total energies with and without a core hole, corrected on a surface for the hole's periodic images. Each functional takes the same structure, which r²SCAN+rVV10 in our DFT code relaxed, mostly from a learned potential's proposal. Each element's binding energies are tied to one measured line, so the functionals' agreement on their size shows little, and it's their changes between members that test them. The runs have a frozen core, and on our test molecules r²SCAN's 2p shifts of Al, Si, P and S were on average 6 to 7% larger than all-electron PySCF's, by up to 0.6 eV, and some metals' were off by as large a share or more. A small shift whose initial- and final-state parts nearly cancel can be off by a larger one. A member with unlike atoms of an element gives the sort that its note names. Unless the quantity names an element, that atom can be of another element from one member to the next, as the one that binds comes first. Outside metals each face has its own zero, its vacuum level, so a change of binding energy between faces includes that of their potentials, and spectra wouldn't show it as it stands. Members can differ in their site and coverage, and their own records have the known errors."], "members": [{"member": "bare monoclinic ZrO₂(-111)", "note": "2p3/2 of Si in SiH3(NSi2H6), bonded to 3 H and N, and to O of the surface; its sort is unchecked against measurements", "r²SCAN": 105.7, "HSE06": 105.77, "PBEsol": 105.61}, {"member": "hydroxylated monoclinic ZrO₂(-111), with 4.5 bridging OH per nm²", "note": "2p3/2 of Si in SiH3(NSi2H6), bonded to 3 H and N, and to 2 O of the surface; its sort is unchecked against measurements", "r²SCAN": 105.55, "HSE06": 105.62, "PBEsol": 105.44}], "agreement": {"margin": 0.1, "all methods": {"on_each_member's_sign": {"agree": 2, "disagree": 0}, "on_each_pair's_order": {"agree": 1, "disagree": 0}}, "HSE06 against r²SCAN": {"on_each_member's_sign": {"agree": 2, "disagree": 0}, "on_each_pair's_order": {"agree": 1, "disagree": 0}, "mean_difference": 0.07, "mean_absolute_difference_as_percent_of_the_mean_size": 0.1, "mean_absolute_difference_in_changes_between_members_as_percent_of_their_mean_size": 0.0}, "PBEsol against r²SCAN": {"on_each_member's_sign": {"agree": 2, "disagree": 0}, "on_each_pair's_order": {"agree": 1, "disagree": 0}, "mean_difference": -0.1, "mean_absolute_difference_as_percent_of_the_mean_size": 0.1, "mean_absolute_difference_in_changes_between_members_as_percent_of_their_mean_size": 13.3}}}, {"quantity": "shift from free SiH3(NSi2H6)'s Si bonded to 3 H and N, in eV", "methods_and_checks": ["Plane-wave PAW DFT in VASP 6.6.1, as the difference of total energies with and without a core hole, corrected on a surface for the hole's periodic images. Each functional takes the same structure, which r²SCAN+rVV10 in our DFT code relaxed, mostly from a learned potential's proposal. Each element's binding energies are tied to one measured line, so the functionals' agreement on their size shows little, and it's their changes between members that test them. The runs have a frozen core, and on our test molecules r²SCAN's 2p shifts of Al, Si, P and S were on average 6 to 7% larger than all-electron PySCF's, by up to 0.6 eV, and some metals' were off by as large a share or more. A small shift whose initial- and final-state parts nearly cancel can be off by a larger one. A member with unlike atoms of an element gives the sort that its note names. Unless the quantity names an element, that atom can be of another element from one member to the next, as the one that binds comes first. Outside metals each face has its own zero, its vacuum level, so a change of binding energy between faces includes that of their potentials, and spectra wouldn't show it as it stands. Members can differ in their site and coverage, and their own records have the known errors."], "members": [{"member": "bare monoclinic ZrO₂(-111)", "note": "2p3/2 of Si in SiH3(NSi2H6), bonded to 3 H and N, and to O of the surface; counted from free SiH3(NSi2H6)'s Si bonded to 3 H and N; its sort is unchecked against measurements", "r²SCAN": -1.46, "HSE06": -1.39, "PBEsol": -1.5}, {"member": "hydroxylated monoclinic ZrO₂(-111), with 4.5 bridging OH per nm²", "note": "2p3/2 of Si in SiH3(NSi2H6), bonded to 3 H and N, and to 2 O of the surface; counted from free SiH3(NSi2H6)'s Si bonded to 3 H and N; its sort is unchecked against measurements", "r²SCAN": -1.6, "HSE06": -1.53, "PBEsol": -1.66}], "agreement": {"margin": 0.1, "all methods": {"on_each_member's_sign": {"agree": 2, "disagree": 0}, "on_each_pair's_order": {"agree": 1, "disagree": 0}}, "HSE06 against r²SCAN": {"on_each_member's_sign": {"agree": 2, "disagree": 0}, "on_each_pair's_order": {"agree": 1, "disagree": 0}, "mean_difference": 0.07, "mean_absolute_difference_as_percent_of_the_mean_size": 4.6, "mean_absolute_difference_in_changes_between_members_as_percent_of_their_mean_size": 0.0}, "PBEsol against r²SCAN": {"on_each_member's_sign": {"agree": 2, "disagree": 0}, "on_each_pair's_order": {"agree": 1, "disagree": 0}, "mean_difference": -0.05, "mean_absolute_difference_as_percent_of_the_mean_size": 3.3, "mean_absolute_difference_in_changes_between_members_as_percent_of_their_mean_size": 14.3}}}, {"quantity": "N 1s binding energy from the clean face's vacuum level, in eV", "methods_and_checks": ["Plane-wave PAW DFT in VASP 6.6.1, as the difference of total energies with and without a core hole, corrected on a surface for the hole's periodic images. Each functional takes the same structure, which r²SCAN+rVV10 in our DFT code relaxed, mostly from a learned potential's proposal. Each element's binding energies are tied to one measured line, so the functionals' agreement on their size shows little, and it's their changes between members that test them. The runs have a frozen core, and on our test molecules r²SCAN's 2p shifts of Al, Si, P and S were on average 6 to 7% larger than all-electron PySCF's, by up to 0.6 eV, and some metals' were off by as large a share or more. A small shift whose initial- and final-state parts nearly cancel can be off by a larger one. A member with unlike atoms of an element gives the sort that its note names. Unless the quantity names an element, that atom can be of another element from one member to the next, as the one that binds comes first. Outside metals each face has its own zero, its vacuum level, so a change of binding energy between faces includes that of their potentials, and spectra wouldn't show it as it stands. Members can differ in their site and coverage, and their own records have the known errors."], "members": [{"member": "bare monoclinic ZrO₂(-111)", "note": "1s of N in SiH3(NSi2H6), bonded to 3 Si, and to Zr of the surface; its sort is unchecked against measurements", "r²SCAN": 402.39, "HSE06": 402.46, "PBEsol": 402.56}, {"member": "hydroxylated monoclinic ZrO₂(-111), with 4.5 bridging OH per nm²", "note": "1s of N in SiH3(NSi2H6), bonded to 3 Si, and to Zr of the surface; its sort is unchecked against measurements", "r²SCAN": 402.05, "HSE06": 402.12, "PBEsol": 402.22}], "agreement": {"margin": 0.1, "all methods": {"on_each_member's_sign": {"agree": 2, "disagree": 0}, "on_each_pair's_order": {"agree": 1, "disagree": 0}}, "HSE06 against r²SCAN": {"on_each_member's_sign": {"agree": 2, "disagree": 0}, "on_each_pair's_order": {"agree": 1, "disagree": 0}, "mean_difference": 0.07, "mean_absolute_difference_as_percent_of_the_mean_size": 0.0, "mean_absolute_difference_in_changes_between_members_as_percent_of_their_mean_size": 0.0}, "PBEsol against r²SCAN": {"on_each_member's_sign": {"agree": 2, "disagree": 0}, "on_each_pair's_order": {"agree": 1, "disagree": 0}, "mean_difference": 0.17, "mean_absolute_difference_as_percent_of_the_mean_size": 0.0, "mean_absolute_difference_in_changes_between_members_as_percent_of_their_mean_size": 0.0}}}, {"quantity": "shift from free SiH3(NSi2H6)'s N bonded to 3 Si, in eV", "methods_and_checks": ["Plane-wave PAW DFT in VASP 6.6.1, as the difference of total energies with and without a core hole, corrected on a surface for the hole's periodic images. Each functional takes the same structure, which r²SCAN+rVV10 in our DFT code relaxed, mostly from a learned potential's proposal. Each element's binding energies are tied to one measured line, so the functionals' agreement on their size shows little, and it's their changes between members that test them. The runs have a frozen core, and on our test molecules r²SCAN's 2p shifts of Al, Si, P and S were on average 6 to 7% larger than all-electron PySCF's, by up to 0.6 eV, and some metals' were off by as large a share or more. A small shift whose initial- and final-state parts nearly cancel can be off by a larger one. A member with unlike atoms of an element gives the sort that its note names. Unless the quantity names an element, that atom can be of another element from one member to the next, as the one that binds comes first. Outside metals each face has its own zero, its vacuum level, so a change of binding energy between faces includes that of their potentials, and spectra wouldn't show it as it stands. Members can differ in their site and coverage, and their own records have the known errors."], "members": [{"member": "bare monoclinic ZrO₂(-111)", "note": "1s of N in SiH3(NSi2H6), bonded to 3 Si, and to Zr of the surface; counted from free SiH3(NSi2H6)'s N bonded to 3 Si; its sort is unchecked against measurements", "r²SCAN": -1.48, "HSE06": -1.41, "PBEsol": -1.45}, {"member": "hydroxylated monoclinic ZrO₂(-111), with 4.5 bridging OH per nm²", "note": "1s of N in SiH3(NSi2H6), bonded to 3 Si, and to Zr of the surface; counted from free SiH3(NSi2H6)'s N bonded to 3 Si; its sort is unchecked against measurements", "r²SCAN": -1.82, "HSE06": -1.76, "PBEsol": -1.79}], "agreement": {"margin": 0.1, "all methods": {"on_each_member's_sign": {"agree": 2, "disagree": 0}, "on_each_pair's_order": {"agree": 1, "disagree": 0}}, "HSE06 against r²SCAN": {"on_each_member's_sign": {"agree": 2, "disagree": 0}, "on_each_pair's_order": {"agree": 1, "disagree": 0}, "mean_difference": 0.065, "mean_absolute_difference_as_percent_of_the_mean_size": 3.9, "mean_absolute_difference_in_changes_between_members_as_percent_of_their_mean_size": 2.9}, "PBEsol against r²SCAN": {"on_each_member's_sign": {"agree": 2, "disagree": 0}, "on_each_pair's_order": {"agree": 1, "disagree": 0}, "mean_difference": 0.03, "mean_absolute_difference_as_percent_of_the_mean_size": 1.8, "mean_absolute_difference_in_changes_between_members_as_percent_of_their_mean_size": 0.0}}}, {"quantity": "shift from the substrate's own line, of a surface atom that the species has changed, in eV", "methods_and_checks": ["Plane-wave PAW DFT in VASP 6.6.1, as the difference of total energies with and without a core hole, corrected on a surface for the hole's periodic images. Each functional takes the same structure, which r²SCAN+rVV10 in our DFT code relaxed, mostly from a learned potential's proposal. Each element's binding energies are tied to one measured line, so the functionals' agreement on their size shows little, and it's their changes between members that test them. The runs have a frozen core, and on our test molecules r²SCAN's 2p shifts of Al, Si, P and S were on average 6 to 7% larger than all-electron PySCF's, by up to 0.6 eV, and some metals' were off by as large a share or more. A small shift whose initial- and final-state parts nearly cancel can be off by a larger one. A member with unlike atoms of an element gives the sort that its note names. Unless the quantity names an element, that atom can be of another element from one member to the next, as the one that binds comes first. Outside metals each face has its own zero, its vacuum level, so a change of binding energy between faces includes that of their potentials, and spectra wouldn't show it as it stands. Members can differ in their site and coverage, and their own records have the known errors."], "members": [{"member": "bare monoclinic ZrO₂(-111)", "note": "3d5/2 of surface Zr bonded to 6 O, and to N of the species; its sort is unchecked against measurements", "r²SCAN": -0.07, "HSE06": -0.07, "PBEsol": -0.09}, {"member": "hydroxylated monoclinic ZrO₂(-111), with 4.5 bridging OH per nm²", "note": "3d5/2 of surface Zr bonded to 6 O, and to N of the species; its sort is unchecked against measurements", "r²SCAN": -0.01, "HSE06": -0.01, "PBEsol": -0.01}], "agreement": {"margin": 0.1, "all methods": {"on_each_member's_sign": {"agree": 0, "disagree": 0, "too_close_to_tell": 2}, "on_each_pair's_order": {"agree": 0, "disagree": 0, "too_close_to_tell": 1}}, "HSE06 against r²SCAN": {"on_each_member's_sign": {"agree": 0, "disagree": 0, "too_close_to_tell": 2}, "on_each_pair's_order": {"agree": 0, "disagree": 0, "too_close_to_tell": 1}, "mean_difference": 0.0, "mean_absolute_difference_as_percent_of_the_mean_size": null, "mean_absolute_difference_in_changes_between_members_as_percent_of_their_mean_size": null}, "PBEsol against r²SCAN": {"on_each_member's_sign": {"agree": 0, "disagree": 0, "too_close_to_tell": 2}, "on_each_pair's_order": {"agree": 0, "disagree": 0, "too_close_to_tell": 1}, "mean_difference": -0.01, "mean_absolute_difference_as_percent_of_the_mean_size": null, "mean_absolute_difference_in_changes_between_members_as_percent_of_their_mean_size": null}}}]}